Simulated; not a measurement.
{"formula": "BaNd2Ti3O10", "space_group": "P2_1/m", "property": "relaxed structure and ground state", "method": {"name": "r²SCAN0", "program": "our DFT code", "in_general": "The crystal is relaxed with density functional theory in our DFT code, a plane-wave PAW code, using r²SCAN0, a hybrid of r²SCAN with a quarter of exact exchange, with spin. DFT starts from a learned potential's guess (PET-MAD or PET-OMat) where that lies near the starting structure, and from the starting structure too where the guess goes far. A few collinear magnetic orders are tried wherever a moment survives, and the relaxation keeps the starting symmetry unless such an order lowers it. All this is at 0 K, for perfectly ordered crystals, without zero-point energy, spin–orbit coupling, a Hubbard U or long-range dispersion forces. Here r²SCAN relaxes each crystal first and searches its magnetic orders. r²SCAN0 then relaxes it again on a coarser k-mesh, and its energy is corrected to the usual mesh by the change that r²SCAN shows between the two. In HSE06, where we tested it, that leaves an error of about 2 meV per atom in an insulator, and up to 20 in a metal. Where both functionals give a crystal no moments and a gap of over 0.15 eV, and r²SCAN shows that the coarser mesh displaces its structure, that is corrected in the same way.", "caveats": ["Holding 4f in the core can leave false steps in formation energy against La and Lu, which keep it in the valence. We haven't measured them in r²SCAN0. A frozen 4f shell overstates the lanthanides' contraction. In our r²SCAN tests against measured cells, insulators' volumes were typically 2% too large with Pr or Nd and 1 to 2% too small with Dy to Tm, against 0.5% too large with Y, La or Lu.", "Our PAW files hold the 4f electrons of Nd in the core, as those of a trivalent ion, so its 4f moments and levels are left out unless a method treats that shell by name."]}, "notes": ["Nd is calculated as trivalent, with its 4f electrons held in the core, so their moment and levels are left out. Its PAW file is pslibrary's, regenerated by Quantum ESPRESSO 7.5's atomic code with an added f projector that was set by agreement with VASP.", "Holding 4f in the core can leave false steps in formation energy against La and Lu, which keep it in the valence. We haven't measured them in r²SCAN0. A frozen 4f shell overstates the lanthanides' contraction. In our r²SCAN tests against measured cells, insulators' volumes were typically 2% too large with Pr or Nd and 1 to 2% too small with Dy to Tm, against 0.5% too large with Y, La or Lu."], "values": {"volume_Å3_per_atom": 12.93, "density_g_per_cm3": 5.85, "band_gap_eV": 5.08, "magnetic_order_without_4f_moments": "none"}, "structure": {"cell": {"a": 7.652, "b": 7.574, "c": 14.407, "beta": 97.54}, "sites": [["Ba", "2e", 0.1363, 0.25, 0.5209], ["Ba", "2e", 0.632, 0.25, 0.5464], ["Nd", "2e", 0.2259, 0.25, 0.8491], ["Nd", "2e", 0.291, 0.25, 0.1483], ["Nd", "2e", 0.7093, 0.25, 0.8463], ["Nd", "2e", 0.8005, 0.25, 0.148], ["Ti", "2a", 0, 0, 0], ["Ti", "2b", 0.5, 0, 0], ["Ti", "4f", 0.071, 0.4999, 0.2906], ["Ti", "4f", 0.4239, 0.5039, 0.7069], ["O", "2e", 0.0781, 0.25, 0.2812], ["O", "2e", 0.4182, 0.25, 0.7232], ["O", "2e", 0.5607, 0.25, 0.2517], ["O", "2e", 0.5544, 0.25, 1.0232], ["O", "2e", 0.9355, 0.25, 0.9817], ["O", "2e", 0.9456, 0.25, 0.752], ["O", "4f", 0.0457, 0.0401, 0.131], ["O", "4f", 0.0914, 0.5366, 0.4107], ["O", "4f", 0.1861, 0.5065, 0.7452], ["O", "4f", 0.2475, 0.0565, 0.9913], ["O", "4f", 0.318, 0.5106, 0.2689], ["O", "4f", 0.3877, -0.003, 0.5857], ["O", "4f", 0.4854, 0.4651, 0.8693]], "relaxed_in": "r²SCAN0", "starting_structure": "a calculated one from the Materials Project", "before_relaxation": {"space_group": "P2_1/m", "cell": {"a": 7.785, "b": 7.676, "c": 14.544, "beta": 97.55}, "sites": [["Ba", "2e", 0.1287, 0.25, 0.5058], ["Ba", "2e", 0.6348, 0.25, 0.5336], ["Nd", "2e", 0.215, 0.25, 0.8518], ["Nd", "2e", 0.2931, 0.25, 0.1675], ["Nd", "2e", 0.7051, 0.25, 0.844], ["Nd", "2e", 0.7847, 0.25, 0.1351], ["Ti", "2a", 0, 0, 0], ["Ti", "2b", 0.5, 0, 0], ["Ti", "4f", 0.0672, 0.5019, 0.2904], ["Ti", "4f", 0.4213, 0.5004, 0.7055], ["O", "2e", 0.0934, 0.25, 0.2939], ["O", "2e", 0.4216, 0.25, 0.7476], ["O", "2e", 0.5551, 0.25, 0.286], ["O", "2e", 0.5552, 0.25, 0.9846], ["O", "2e", 0.9364, 0.25, 0.9782], ["O", "2e", 0.9505, 0.25, 0.7567], ["O", "4f", 0.0526, 0.048, 0.1316], ["O", "4f", 0.0849, 0.5487, 0.4103], ["O", "4f", 0.1874, 0.5154, 0.7486], ["O", "4f", 0.2447, 0.0459, 0.98], ["O", "4f", 0.3189, 0.5212, 0.2726], ["O", "4f", 0.382, 0.0331, 0.5838], ["O", "4f", 0.4913, 0.5337, 0.8681]]}}, "notes_on_the_results": {"notes": ["Relaxed BaNd₂Ti₃O₁₀: space group P2_1/m, 64 atoms in the primitive cell, 12.93 Å³ per atom, 5.85 g/cm³", "Neighbours: Ba1 has 8 O (6 at 2.66 to 2.79 and 2 at 3.39 to 3.42 Å) [3 more O at 3.75 to 3.81 Å]. Ba2 has 9 O (6 at 2.66 to 2.79 and 3 at 3.20 Å) [1 more O at 3.56 Å]. Nd1 has 11 O (8 at 2.40 to 2.56 and 3 at 3.06 to 3.12 Å) [1 more O at 3.31 Å]. Nd2 has 11 O at 2.38 to 2.87 Å [1 more O at 3.38 Å]. Nd3 has 10 O at 2.40 to 2.95 Å [2 more O at 3.28 Å]. Nd4 has 12 O (8 at 2.40 to 2.73 and 4 at 3.06 Å) [distorted NdO₁₂ cuboctahedron]. Ti1 and Ti2 have 6 O at 1.89 to 1.97 Å [TiO₆ octahedron]. Ti3 and Ti4 have 6 O (5 at 1.73 to 1.99 and 1 at 2.30 to 2.34 Å) [TiO₆ octahedron, uneven bonds, angles 76 to 108°]. O1 and O11 have 2 Ti at 1.90 to 1.96 Å (160 to 171° apart), 2 Nd at 2.45 to 2.67 Å and 1 Ba at 3.20 to 3.42 Å. O2, O3, O6 and O9 have 2 Ti at 1.94 to 1.99 Å (144 to 166° apart) and 2 Nd at 2.38 to 2.66 Å. O4 has 2 Ti at 1.96 Å (151° apart) and 3 Nd (1 at 2.43, 1 at 2.87 and 1 at 2.95 Å). O5 has 2 Ti at 1.97 Å (149° apart) and 3 Nd (1 at 2.43, 1 at 2.73 and 1 at 3.12 Å). O7 has 2 Ti at 1.90 and 2.30 Å and 4 Nd (2 at 2.45 to 2.50 and 2 at 2.88 to 3.06 Å). O8 and O12 have 1 Ti at 1.73 to 1.74 Å and 3 Ba at 2.66 to 2.79 Å. O10 has 2 Ti at 1.96 and 1.97 Å (154° apart) and 3 Nd (1 at 2.51, 1 at 2.68 and 1 at 3.06 Å). O13 has 2 Ti at 1.89 and 2.34 Å and 3 Nd (1 at 2.42, 1 at 2.56 and 1 at 2.79 Å). The shortest Nd–Ti distance is 3.31 Å, Ba–Ti 3.54 Å, Nd–Nd 3.70 Å, Ti–Ti 3.73 Å and Ba–Ba 3.76 Å.", "DFT ends in this structure from a learned potential's guess, which lay near the starting structure.", "Formation energy: −3.623 eV per atom, from bcc Ba (space group Im-3m), double hcp Nd (space group P6_3/mmc), ω-Ti (space group P6/mmm; r²SCAN0 puts this form 25 meV per atom lower than hcp Ti) and O₂ molecules.", "Magnetism: no moments. Nd's 4f moment is left out, since its 4f electrons are held in the core.", "r²SCAN had relaxed the crystal to 13.15 Å³ per atom.", "Band gap (r²SCAN0): 5.08 eV. Whether it is direct is left open, since the calculated cell is nearly 2 copies of a smaller one, whose bands it folds together. On this structure r²SCAN's gap is 2.92 eV."]}, "run_times": {"this_calculation": ["The learned potential PET-OMat, first guess at the structure, which DFT may not use (64 atoms): 10 s on 4 vCPUs (Intel Xeon).", "Our DFT code, r²SCAN single point, 3 runs (64 atoms): from 25 s to 68 s (both of those: 48 k-points) on 16 vCPUs, summing to 2.0 min.", "Our DFT code, r²SCAN single point (64 atoms, 8 k-points): 27 s on 4 vCPUs (AMD EPYC).", "Our DFT code, r²SCAN relaxation (64 atoms, 12 k-points, 9 steps): 54 s on 16 vCPUs (AMD EPYC).", "Our DFT code, r²SCAN0 relaxation (64 atoms, 8 k-points, 12 steps): 66 min on 32 vCPUs (AMD EPYC).", "Our DFT code, r²SCAN single point with band energies, 2 runs (64 atoms, 12 k-points): 20 s (bands at 11 k-points) and 37 s (bands at 59 k-points) on 16 vCPUs (AMD EPYC).", "Our DFT code, r²SCAN0 single point (64 atoms, 12 k-points): 9.2 min on 32 vCPUs (AMD EPYC).", "Together these used 41 vCPU-hours."]}}